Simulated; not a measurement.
{"formula": "GaAl3P4", "space_group": "P-43m", "property": "self-trapping of a carrier as a small polaron", "of": {"carrier": "electron"}, "method": {"name": "r²SCAN supercell at one k-point, searched from several distortions in PBEsol, with the carrier's self-interaction avoided by taking its energy from an orbital of the distorted, neutral cell and its forces from a run with a twentieth of it", "program": "VASP 6.6.1, with our DFT code for the permittivities", "known_error": "In 34 cases in oxides and halides, of which only three were free holes, it agreed with measurement on whether a carrier traps itself."}, "notes": ["A starting distortion around a single atom was calculated for Ga and Al, and for no other element.", "The remaining notes are on the crystal's structure and ground state.", "The gap in r²SCAN is typically 20 to 30% too narrow, by our tests."], "structure": {"cell": {"a": 5.474}, "sites": [["Ga", "1a", 0, 0, 0], ["Al", "3c", 0, 0.5, 0.5], ["P", "4e", 0.2502, 0.2502, 0.2502]], "relaxed_in": "r²SCAN", "starting_structure": "an ordered model of a disordered alloy, made by putting other elements into a structure from the Materials Project or the Crystallography Open Database and relaxing it with the learned potential PET-OMat"}, "values": {"trapping_energy_eV": 0.0}, "ground_state": {"method": "r²SCAN", "program": "our DFT code", "energy_above_hull_meV_per_atom": 3, "magnetic_order": "none"}, "notes_on_the_results": {"notes": ["The supercell has 48 atoms, and its images lie 9.5 Å apart. In that cell, at one mean-value k-point, away from Γ, VASP relaxed two starting distortions with PBEsol, in which none bound the electron, and then the likeliest of them with r²SCAN. In r²SCAN, at that k-point, the undistorted cell's lowest empty orbital is 40% on Ga, 38% on Al and 21% on P, counting only what lies within spheres about the atoms, which would miss much of it if it is s-like.", "No self-trapped electron was found. From the likeliest starting structure it spread too far to count as localised in both functionals, even when the forces that it exerts on the atoms were artificially increased. So the trapping energy is given as 0. A large polaron, wider than the cell, isn't ruled out."]}, "run_times": {"this_property": ["Our DFT code, r²SCAN single point (8 atoms, 54 k-points): 3 s on 4 vCPUs (AMD EPYC 9R45).", "Our DFT code, r²SCAN DFPT Γ-point phonons, permittivity and Born charges with their ground state (8 atoms, 5×5×5 k-mesh, 5×5×5 k-mesh for the density and further k-points of its own for the field's response): 39 s on 4 vCPUs (Intel Xeon 6975P-C)."]}}